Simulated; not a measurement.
{"formula": "SbI3Br2Cl6", "space_group": "P-1", "property": "orbital make-up of the electronic states", "method": {"name": "r²SCAN+rVV10, with Löwdin's projections of the states", "program": "our DFT code", "known_error": "In our tests on 61 crystals, our DFT code and VASP agreed within 0.05 eV on a centre and 1 point on a share nine times in ten, but another choice of orbitals often changes a share by 10 to 60% of itself, and typically moves a centre by 0.1 eV, or by 0.3 for an early metal's d and 0.7 for a metal's p."}, "notes": ["Our DFT code projects the states on free atoms' orbitals, made orthogonal by Löwdin's method, and our own script averages over energy, so counts and shares are approximate.", "A shell's centre is the mean energy of the middle 80% of its filled states, over all its element's atoms, and its marks are the means around their 10% and 90% points. Its count includes its share of the bonds, so a formally empty shell has one too.", "Energies are from the valence-band top, and states are counted down to −17 eV. A shell may have gaps between its marks, so its centre is a mean and needn't be a level. Weight in a distant band can pull a mark far out, and the centre too.", "The shares of the highest filled and the lowest empty state are means over any states that are degenerate with them. Those within 0.3 eV can differ, since a flatter band nearby can outweigh that state.", "The rest of the states lies in shells that aren't named, such as most elements' outer s, or in no orbital, as between the atoms.", "These states are calculated without spin–orbit coupling, which would split Br 4p, I 5p and Sb 5p."], "caution": "The crystal's structure or ground state is in some doubt; see the notes after the results.", "values": {"filled_shells": {"Sb 5s": {"electrons_per_atom": 1.3, "centre_eV": -11.15, "lower_mark_eV": -16.4, "upper_mark_eV": -8.9}, "Sb 5p": {"electrons_per_atom": 2.2, "centre_eV": null, "lower_mark_eV": null, "upper_mark_eV": -4.6}, "I 5p": {"electrons_per_atom": 4.7, "centre_eV": -2.29, "lower_mark_eV": -5.2, "upper_mark_eV": -0.3}, "Br 4p": {"electrons_per_atom": 5.2, "centre_eV": -2.06, "lower_mark_eV": -4.8, "upper_mark_eV": -0.5}, "Cl 3p": {"electrons_per_atom": 5.4, "centre_eV": -2.49, "lower_mark_eV": -5.0, "upper_mark_eV": -1.3}}, "shares_within_0.3_eV_of_the_valence_band_top_percent": {"I 5p": 74, "Br 4p": 22, "Cl 3p": 3, "the rest": 1}, "shares_within_0.3_eV_of_the_conduction_band_bottom_percent": {"Cl 3p": 56, "Sb 5s": 31, "I 5p": 6, "Br 4p": 3, "the rest": 4}, "shares_of_the_highest_filled_state_percent": {"I 5p": 73, "Br 4p": 23, "Cl 3p": 3, "the rest": 1}, "shares_of_the_lowest_empty_state_percent": {"Cl 3p": 56, "Sb 5s": 32, "I 5p": 5, "Br 4p": 2, "the rest": 5}}, "structure": {"cell": {"a": 7.147, "b": 7.251, "c": 7.714, "alpha": 88.02, "beta": 96.68, "gamma": 98.41}, "sites": [["Sb", "1a", 0, 0, 0], ["I", "1g", 0, 0.5, 0.5], ["I", "2i", 0.3346, 0.7312, 0.6709], ["Br", "2i", 0.489, 0.2491, 0.5933], ["Cl", "2i", 0.098, 0.0237, 0.3017], ["Cl", "2i", 0.1539, 0.7212, 0.994], ["Cl", "2i", 0.2881, 0.1945, 0.9431]], "relaxed_in": "r²SCAN+rVV10", "starting_structure": "a calculated one from the Materials Project"}, "ground_state": {"method": "r²SCAN+rVV10", "program": "our DFT code", "energy_above_hull_meV_per_atom": 0, "magnetic_order": "none"}, "notes_on_the_results": {"notes": ["Part of Sb 5p lies far down, among the s bands, which pull its lower mark down to −15.3 eV, and can pull its centre too, which comes out at −8.10 eV, so neither is given as a value.", "The remaining notes are on the crystal's structure and ground state.", "In our tests on crystals of molecules, so narrow a gap in r²SCAN+rVV10 was typically 25 to 40% narrower than HSE06's, which may itself be too narrow."]}, "run_times": {"this_property": ["Our DFT code, r²SCAN+rVV10 single point with density of states (12 atoms, 4×4×4 k-mesh, 8×8×8 k-mesh for the density of states): 38 s on 16 vCPUs (AMD EPYC)."]}}